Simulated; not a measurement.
{"formula": "ScTiCu4GaAl", "space_group": "P4/mmm", "property": "electric field gradients and quadrupole couplings", "method": {"name": "r²SCAN", "program": "dft", "known_error": "In our tests on 74 crystals, 83 quadrupole couplings of various elements lay typically 10% from the measured ones, and within 25% four times in five, though small ones can be far off."}, "notes": ["The gradients are for atoms at rest. Vzz is the tensor's principal value of largest size. A coupling is the size of eQVzz/h, for the isotope's tabulated quadrupole moment Q (Stone, IAEA, INDC(NDS)-0833, 2021)."], "caution": "Some of these results are doubtful; see the notes after them.", "values": {"sites": {"Sc": {"Vzz_1e21_V_per_m2": -0.55, "asymmetry": 0.0, "isotope": "45Sc", "quadrupole_coupling_size_MHz": 2.93, "highest_NQR_line_MHz": 0.627}, "Ti": {"Vzz_1e21_V_per_m2": 1.1, "asymmetry": 0.0, "isotope": "49Ti", "quadrupole_coupling_size_MHz": 6.56, "highest_NQR_line_MHz": 1.41}, "Cu": {"Vzz_1e21_V_per_m2": -0.55, "asymmetry": 0.66, "Vzz_axis": "at right angles to c", "isotope": "63Cu", "quadrupole_coupling_size_MHz": 2.95, "highest_NQR_line_MHz": 1.58}, "Ga": {"Vzz_1e21_V_per_m2": 1.06, "asymmetry": 0.0, "isotope": "69Ga", "quadrupole_coupling_size_MHz": 4.36, "highest_NQR_line_MHz": 2.18}, "Al": {"Vzz_1e21_V_per_m2": -0.07, "asymmetry": 0.0, "isotope": "27Al", "quadrupole_coupling_size_MHz": 0.258, "highest_NQR_line_MHz": 0.077}}}, "structure": {"cell": {"a": 4.268, "c": 6.097}, "sites": [["Sc", "1a", 0, 0, 0], ["Ti", "1d", 0.5, 0.5, 0.5], ["Cu", "4i", 0, 0.5, 0.2637], ["Ga", "1c", 0.5, 0.5, 0], ["Al", "1b", 0, 0, 0.5]], "relaxed_in": "r²SCAN", "starting_structure": "a calculated one from the Open Quantum Materials Database"}, "ground_state": {"method": "r²SCAN", "program": "dft", "energy_above_hull_meV_per_atom": 7, "magnetic_order": "none"}, "notes_on_the_results": {"notes": ["By Löwdin's projections, Cu's d orbitals hold 9.69 electrons, and dxy + dx²−y² − (dxz + dyz)/2 − dz² is −0.02, with z along the axis of Vzz. These counts move charge from anions to cations, so they compare only between sites with like neighbours, and to about 0.03 electron. A positive imbalance makes Vzz more positive, but uneven p orbitals, which aren't counted, often outweigh it.", "At Sc, Ti, Ga and Al, a coarser mesh of k-points may change the gradient by up to a quarter, or by 0.04 × 10²¹ V/m² where it is small."]}, "run_times": {"this_property": ["r²SCAN single point with electric field gradients (8 atoms, 3,528 k-points): 16 s on 16 vCPUs (AMD EPYC).", "r²SCAN single point with electric field gradients (8 atoms, 1,694 k-points): 40 s on 4 vCPUs (Intel Xeon).", "r²SCAN single point (8 atoms, 768 k-points): 25 s on 4 vCPUs (AMD EPYC).", "Together these used 8.6 vCPU-minutes."]}}